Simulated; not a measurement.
{"formula": "Pb2TeBr2", "space_group": "P-3m1", "property": "effective masses", "method": {"name": "r²SCAN+rVV10 without spin–orbit coupling or phonons, as the bare bands' conductivity masses, averaged over each edge's carriers at 300 K", "program": "The DFT code and BoltzTraP2 26.3.1", "known_error": "Without spin–orbit coupling, masses in compounds of Tl, Pb, Bi, Po or At can be far off, and in our tests on two lead chalcogenides were about four times the measured ones or more."}, "notes": ["A carrier's mass is the harmonic mean over directions.", "The distance to the next band is the least at one k-point, among the states within 0.1 eV of the edge.", "Spin–orbit coupling on its heavy atoms can change the masses markedly.", "The remaining notes are on the crystal's structure and ground state.", "Without spin–orbit coupling, the gap in r²SCAN+rVV10 of a compound of Pb, Bi or Po can be far wider than the real one, as it is in PbTe and Bi₂Te₃.", "With spin–orbit coupling a gap in r²SCAN+rVV10 is usually too narrow, so it needn't be nearer the real one than the gap without."], "values": {"electron_mass_mₑ": 0.3, "electron_masses_by_direction_mₑ": {"in the ab plane": 0.2, "along c": 32}, "electron_density_of_states_mass_mₑ": 0.67, "effective_density_of_conduction_states_at_300_K_per_cm3": 1.4e+19, "conduction_bottom_at": "Γ", "distance_to_the_next_conduction_band_eV": 0.72, "hole_mass_mₑ": 0.92, "hole_masses_by_direction_mₑ": {"in the ab plane": 0.73, "along c": 1.9}, "hole_density_of_states_mass_mₑ": 0.9, "effective_density_of_valence_states_at_300_K_per_cm3": 2.1e+19, "valence_top_at": "Γ", "distance_to_the_next_valence_band_eV": 0.39}, "structure": {"cell": {"a": 4.526, "c": 9.794}, "sites": [["Pb", "2d", "1/3", "2/3", 0.1968], ["Te", "1a", 0, 0, 0], ["Br", "2d", "1/3", "2/3", 0.643]], "relaxed_in": "r²SCAN+rVV10", "starting_structure": "a calculated one, made by putting other elements into a structure from the Materials Project or the Crystallography Open Database and relaxing it with the learned potential PET-OMat"}, "ground_state": {"method": "r²SCAN+rVV10", "program": "dft", "energy_above_hull_meV_per_atom": 38, "magnetic_order": "none"}, "run_times": {"this_property": ["r²SCAN+rVV10 single point with band energies, 4 runs (5 atoms, 75 k-points): from 9 s (bands at 50 k-points) to 14 s (bands at 128 k-points) on 4 vCPUs (Intel Xeon), summing to 47 s.", "r²SCAN+rVV10 single point with band energies, 2 runs (5 atoms, 75 k-points, bands at 320 k-points): 6 to 10 s each on 16 vCPUs (Intel Xeon).", "BoltzTraP2, band interpolation and Boltzmann transport (5 atoms, 4 bands, 366 irreducible k-points): 39 s on 4 vCPUs (AMD EPYC).", "Together these used 10 vCPU-minutes."]}}